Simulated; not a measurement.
{"formula": "La10MgTi7O30", "space_group": "P3", "property": "Bader charges", "method": {"name": "r²SCAN, with Bader's analysis of the density", "program": "our DFT code", "known_error": "In our tests on over 100 crystals, our DFT code's and VASP's mean charges of an element differed by 0.01 e in the median, and by about 0.3 e at most, in perchlorates, where our DFT code's match a calculation with all the electrons."}, "notes": ["Sites are numbered by element in the order of the structure's list, and are given only where an element's atoms differ by 0.05 e or more.", "A Bader charge is not an oxidation state: in a salt it's usually smaller, and in an alloy it also counts how the atoms share the space.", "Our own script averages the atoms' charges, and gives any maximum of the density on a bond between two like atoms of a non-metal or metalloid to those atoms.", "The remaining notes are on the crystal's structure and ground state.", "The gap in r²SCAN is typically 20 to 30% too narrow, by our tests."], "structure": {"cell": {"a": 5.571, "c": 22.079}, "sites": [["La", "1a", 0, 0, 0], ["La", "1a", 0, 0, 0.1788], ["La", "1a", 0, 0, 0.4845], ["La", "1a", 0, 0, 0.6727], ["La", "1b", "1/3", "2/3", 0.0781], ["La", "1b", "1/3", "2/3", 0.3892], ["La", "1b", "1/3", "2/3", 0.5634], ["La", "1b", "1/3", "2/3", 0.8919], ["La", "1c", "2/3", "1/3", 0.2877], ["La", "1c", "2/3", "1/3", 0.7829], ["Mg", "1a", 0, 0, 0.3332], ["Ti", "1a", 0, 0, 0.8358], ["Ti", "1b", "1/3", "2/3", 0.234], ["Ti", "1b", "1/3", "2/3", 0.7298], ["Ti", "1c", "2/3", "1/3", 0.1246], ["Ti", "1c", "2/3", "1/3", 0.4386], ["Ti", "1c", "2/3", "1/3", 0.622], ["Ti", "1c", "2/3", "1/3", 0.9438], ["O", "3d", 0.0046, 0.5688, 0.9787], ["O", "3d", 0.0072, 0.4306, 0.4802], ["O", "3d", 0.1063, 0.3413, 0.2794], ["O", "3d", 0.1084, 0.7747, 0.7837], ["O", "3d", 0.3278, 0.095, 0.0852], ["O", "3d", 0.3292, 0.2307, 0.5876], ["O", "3d", 0.3346, 0.1097, 0.8808], ["O", "3d", 0.3456, 0.2387, 0.3835], ["O", "3d", 0.4374, 0.4387, 0.1801], ["O", "3d", 0.4438, 0.0019, 0.6864]], "relaxed_in": "r²SCAN", "starting_structure": "a calculated one from the Materials Project"}, "values": {"mean_charges_e": {"La": 2.16, "Mg": 1.75, "Ti": 2.3, "O": -1.32}, "charges_of_unlike_sites_e": {"O1": -1.26, "O2": -1.3, "O3": -1.36, "O4": -1.33, "O5": -1.28, "O6": -1.25, "O7": -1.32, "O8": -1.4, "O9": -1.34, "O10": -1.31}, "mean_basin_volumes_Å3": {"La": 17.4, "Mg": 4.3, "Ti": 6.8, "O": 12.2}}, "ground_state": {"method": "r²SCAN", "program": "our DFT code", "energy_above_hull_meV_per_atom": 16, "magnetic_order": "none"}, "run_times": {"this_property": ["Our DFT code, r²SCAN single point with Bader charges (48 atoms, 98 k-points): 65 s on 16 vCPUs (Intel Xeon)."]}}